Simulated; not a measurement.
{"formula": "PbVO2(SeO3)F", "space_group": "Pbca", "property": "relaxed structure and ground state", "method": {"name": "HSEsol", "program": "dft", "in_general": "The crystal is relaxed with density functional theory in a plane-wave PAW code, using HSEsol, a hybrid of PBEsol with a quarter of exact exchange at short range, with spin. DFT starts from a learned potential's guess (PET-MAD or PET-OMat) where that lies near the starting structure, and from the starting structure too where the guess goes far. A few collinear magnetic orders are tried wherever a moment survives, and the relaxation keeps the starting symmetry unless such an order lowers it. All this is at 0 K, for perfectly ordered crystals, without zero-point energy, spin–orbit coupling, a Hubbard U or long-range dispersion forces. Here r²SCAN relaxes each crystal first and searches its magnetic orders. HSEsol then relaxes it again on a coarser k-mesh, and its energy is corrected to the usual mesh by the change that r²SCAN shows between the two. In HSE06, where we tested it, that leaves an error of about 2 meV per atom in an insulator, and up to 20 in a metal. Where both functionals give a crystal no moments and a gap of over 0.15 eV, and r²SCAN shows that the coarser mesh displaces its structure, that is corrected in the same way.", "caveats": ["Spin–orbit coupling, which is left out, may narrow this gap. In our tests on 186 insulators with lead, pooled over methods from PBE and r²SCAN to hybrids and G₀W₀, it took 0.3 eV off the gap in the median, and up to 1.4.", "HSEsol keeps HSE06's screening length, which HSE06's authors chose partly by its agreement with 13 solids' measured band gaps, and this crystal may have been among them."]}, "structure": {"cell": {"a": 8.098, "b": 12.865, "c": 9.772}, "sites": [["Pb", "8c", 0.1447, 0.1722, 0.2383], ["V", "8c", 0.0831, 0.5962, 0.9493], ["Se", "8c", 0.1753, 0.5898, 0.5521], ["O", "8c", 0.0464, 0.0163, 0.3739], ["O", "8c", 0.1346, 0.609, 0.3878], ["O", "8c", 0.1372, 0.1512, 0.5674], ["O", "8c", 0.1774, 0.6654, 0.839], ["O", "8c", 0.2313, 0.0395, 0.0548], ["F", "8c", 0.099, 0.7001, 0.0991]], "relaxed_in": "HSEsol", "starting_structure": "a measured one from the Crystallography Open Database", "before_relaxation": {"space_group": "Pbca", "cell": {"a": 8.147, "b": 13.026, "c": 9.812}, "sites": [["Pb", "8c", 0.142, 0.1733, 0.2343], ["V", "8c", 0.0827, 0.5972, 0.9502], ["Se", "8c", 0.1724, 0.5891, 0.55], ["O", "8c", 0.0449, 0.0155, 0.3717], ["O", "8c", 0.1336, 0.6076, 0.3845], ["O", "8c", 0.1411, 0.152, 0.5681], ["O", "8c", 0.1766, 0.6664, 0.8364], ["O", "8c", 0.2279, 0.04, 0.054], ["F", "8c", 0.0977, 0.7014, 0.0997]]}}, "values": {"volume_Å3_per_atom": 14.14, "density_g_per_cm3": 5.69, "formation_energy_eV_per_atom": -1.77, "band_gap_eV": 4.11, "least_direct_gap_eV": 4.11, "magnetic_order": "none"}, "measured": ["Measured at an unlisted temperature: a = 8.147 Å, b = 13.026 Å and c = 9.812 Å (Cao et al., Inorganic Chemistry, 2014; COD 4340647). The relaxed volume is 2.2% smaller. In the measured cell, the relaxed fractional coordinates put every atom within 0.05 Å of its measured place."], "notes_on_the_results": {"notes": ["Relaxed PbVO₂(SeO₃)F: space group Pbca, 72 atoms in the primitive cell, 14.14 Å³ per atom, 5.69 g/cm³", "Neighbours: Pb has 6 O at 2.45 to 2.82 Å and 2 F at 2.51 and 2.56 Å [1 more O at 3.23 Å]. V has 5 O (2 at 1.59 to 1.65, 2 at 1.93 to 1.96 and 1 at 2.27 Å, the nearest two 106° apart) and 1 F at 1.99 Å [VO₅F octahedron, uneven bonds, angles 77 to 106°]. Se has 3 O (1 at 1.66 and 2 at 1.72 Å) [SeO₃ trigonal pyramid]. O1 has 2 V at 1.65 and 2.27 Å (98° apart) and 1 Pb at 2.53 Å. O2 has 1 Se at 1.66 Å and 2 Pb at 2.45 and 2.70 Å. O3 and O5 have 1 Se at 1.72 Å, 1 V at 1.93 to 1.96 Å (Se–O–V 123 to 130°) and 1 Pb at 2.57 to 2.82 Å. O4 has 1 V at 1.59 Å and 1 Pb at 2.72 Å (V–O–Pb 158°). F has 1 V at 1.99 Å and 2 Pb at 2.51 and 2.56 Å. The shortest V–V distance is 2.99 Å and Pb–V 3.70 Å.", "Formation energy: −1.770 eV per atom, from fcc Pb (space group Fm-3m), bcc V (space group Im-3m, ferromagnetic in the lowest state that our search found in HSEsol, unlike the real metal), trigonal Se (space group P3_121), O₂ molecules and F₂ molecules.", "Magnetism: no moments.", "r²SCAN had relaxed the crystal to 14.48 Å³ per atom.", "Band gap (HSEsol): 4.11 eV, direct, at Γ. Spin–orbit coupling, which is left out, may narrow this gap. In our tests on 186 insulators with lead, pooled over methods from PBE and r²SCAN to hybrids and G₀W₀, it took 0.3 eV off the gap in the median, and up to 1.4. On this structure r²SCAN's gap is 3.08 eV, and direct."]}, "run_times": {"this_calculation": ["The learned potential PET-OMat, first guess at the structure, which DFT may not use (72 atoms): 13 s on 4 vCPUs (Intel Xeon).", "r²SCAN single point, 2 runs (72 atoms): 27 s (12 k-points, spin-polarised) and 58 s (54 k-points) on 16 vCPUs.", "r²SCAN single point (72 atoms, 4 k-points): 19 s on 4 vCPUs (AMD EPYC).", "r²SCAN relaxation, 2 runs (72 atoms): 45 s (12 k-points, 11 steps) and 51 s (54 k-points, 2 steps) on 16 vCPUs.", "HSEsol relaxation (72 atoms, 4 k-points, 10 steps): 23 min on 32 vCPUs (AMD EPYC).", "r²SCAN single point with band energies, 2 runs (72 atoms, 12 k-points): 33 s (bands at 16 k-points) and 93 s (bands at 48 k-points) on 16 vCPUs (Intel Xeon).", "HSEsol single point with band energies (72 atoms, 4 k-points, bands at 1 k-point): 3.6 min on 32 vCPUs (AMD EPYC).", "Together these used 16 vCPU-hours."]}}